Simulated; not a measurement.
{"formula": "CuNiSbS3", "space_group": "P2_12_12_1", "property": "point defect", "of": {"defect": "Sn on Sb's site"}, "method": {"name": "HSE06 supercell at one k-point, with the atoms held where r²SCAN left them after a search in PBEsol, and corrected for its size", "program": "VASP 6.6.1, with our DFT code for the band gap and the permittivities, and pydefect 0.10.1 for the correction", "known_error": "Twenty donors' levels were 0.13 eV from measured ones on average, but the eight deeper than 0.1 eV were 0.3 off and the worst 1.2."}, "notes": ["Charges from +1 to −1 were calculated, in a supercell of 96 atoms whose images lie 12.3 Å apart. There, at one mean-value k-point, away from Γ, VASP relaxed eight defect structures with PBEsol, and then, with r²SCAN, the best at each charge that the defect held. A relaxation stops, often at its first step in the second functional, once it is predicted to gain under 4 meV more in the first or 8 meV in the second, and that gain is counted. One that runs out of steps may have up to 50 meV left. The size correction (after Kumagai and Oba) uses a static permittivity of 22 to 29 by axis, from our DFT code's perturbation theory with r²SCAN. That functional gives this crystal a direct gap of only 0.50 eV, so the permittivity is a rough one, from a coarse k-mesh that avoids the points of high symmetry.", "This method has missed carriers that trap themselves on low-spin Co in its oxides, so it may miss one on Ni here, and a level near a band edge may in truth be deeper.", "Only the nearest neighbours are listed, so longer bonds may be left out.", "The remaining notes are on the crystal's structure and ground state.", "r²SCAN puts Cu's and Ag's filled d levels too high, so such a compound's gap is typically 0.6 to 1.1 eV too narrow, and can close."], "caution": "Some of these results are doubtful; see the notes after them.", "values": {"host_band_gap_eV": 1.42, "stable_charges": [0, -1], "transition_levels": [{"charges": "0/-1", "above_valence_band_eV": null, "below_conduction_band_eV": null}]}, "structure": {"cell": {"a": 4.907, "b": 7.44, "c": 12.326}, "sites": [["Cu", "4a", 0.0201, 0.1209, 0.4366], ["Ni", "4a", 0.0081, 0.6291, 0.7488], ["Sb", "4a", 0.0458, 0.1275, 0.1331], ["S", "4a", 0.2146, 0.1253, 0.9094], ["S", "4a", 0.223, 0.6296, 0.9075], ["S", "4a", 0.2191, 0.3768, 0.7045]], "relaxed_in": "r²SCAN", "starting_structure": "a calculated one from the Materials Project"}, "ground_state": {"method": "r²SCAN", "program": "our DFT code", "energy_above_hull_meV_per_atom": 0, "magnetic_order": "none"}, "notes_on_the_results": {"notes": ["VASP then ran HSE06 on three of the defect's structures and on the perfect cell, with the atoms held. Those are the states that were stable in r²SCAN or might become so, and the hybrid hasn't tested any other charge. The valence-band top is the perfect cell's highest level, moved by r²SCAN's step from its k-point to the true top, and the gap of 1.4 eV is HSE06's by our DFT code. These values leave out spin–orbit coupling, which narrows the ground state's gap by 0.02 eV.", "A carrier is widely spread in the hybrid. In so small a cell its exchange with itself and the size correction then make its level too deep, so that isn't settled. In our tests such acceptors came out 0.15 to 0.35 eV deeper than measured.", "A charge of +1 isn't counted, since its last carriers are probably the band's own, which only so small a cell holds near the defect.", "As the Fermi level rises through the gap, the defect's charge seems to go from +1 to 0, then −1. (+1/0) isn't settled, and came out 0.09 eV above the valence-band top and 1.33 eV below the conduction-band bottom. (0/−1) isn't settled, and came out 0.43 eV above the valence-band top and 1.00 eV below the conduction-band bottom.", "Counting from the valence-band top, the study from r²SCAN's energies, in the same gap, has (0/−1) at 0.16 eV.", "At a charge of −1, it has 4 S at 2.61 to 2.95 Å and 1 Ni at 3.08 Å, where Sb had 4 S at 2.51 to 2.88 Å and 1 Ni at 3.18 Å. At a charge of 0, with one unpaired electron and 48% of the atoms' spin on two Ni, one Sn and one S, it has 4 S at 2.59 to 2.92 Å and 1 Ni at 3.06 Å, where Sb had 4 S at 2.51 to 2.88 Å and 1 Ni at 3.18 Å. At a charge of +1, it has 4 S at 2.56 to 2.91 Å and 1 Ni at 3.06 Å, where Sb had 4 S at 2.51 to 2.88 Å and 1 Ni at 3.18 Å.", "At a charge of +1 a carrier has a wide orbital, which in so small a cell gains up to 0.07 eV too much by exchange with itself, so it may be bound that much less."]}, "run_times": {"this_property": ["Our DFT code, r²SCAN single point (24 atoms, 24 k-points): 29 s on 4 vCPUs (AMD EPYC).", "Our DFT code, HSE06 single point with band energies (24 atoms, 54 k-points, bands at 5 k-points): 7.3 min on 32 vCPUs (AMD EPYC).", "Our DFT code, r²SCAN single point with band energies (24 atoms, 48 k-points, bands at 4 k-points): 46 s on 4 vCPUs (AMD EPYC).", "Our DFT code, r²SCAN DFPT permittivity and Born charges with their ground state (24 atoms, 30 k-points): 20 min on 16 vCPUs (AMD EPYC).", "Our DFT code, r²SCAN DFPT Γ-point phonons with their ground state (24 atoms, 30 k-points): 3.2 h on 16 vCPUs (AMD EPYC).", "pydefect, finite-size charge corrections, 10 runs: 2 to 4 s each on 4 vCPUs (AMD EPYC), summing to 30 s.", "Its runs, timed or not, include those on the perfect crystal, and the semilocal search for the defect's structures."]}}